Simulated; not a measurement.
{"formula": "SrAl2Te4", "space_group": "P4/nbm", "property": "band gap under pressure", "method": {"name": "r²SCAN+rVV10, from cells of slightly less and more volume with the shape and atoms relaxed, at 0 K", "program": "dft", "known_error": "In our tests of r²SCAN on nine mostly stiff crystals without moments, the gap's dE/d ln V was on average 1.0 eV from the measured one and its dE/dP 7 meV per GPa, though a soft crystal's error per GPa can be many times that."}, "notes": ["The slopes leave out spin–orbit coupling, which can change them.", "The remaining notes are on the crystal's structure and ground state.", "The gap in r²SCAN+rVV10 is typically 20 to 30% too narrow, by our tests.", "With spin–orbit coupling a gap in r²SCAN+rVV10 is usually too narrow, so it needn't be nearer the real one than the gap without."], "caution": "Some of these results are doubtful; see the notes after them.", "structure": {"origin_choice": 2, "cell": {"a": 8.291, "c": 6.71}, "sites": [["Sr", "2a", 0.25, 0.25, 0], ["Al", "2c", 0.75, 0.25, 0], ["Al", "2d", 0.75, 0.25, 0.5], ["Te", "8m", 0.077, 0.923, 0.2495]], "relaxed_in": "r²SCAN+rVV10", "starting_structure": "a guess, made by putting other elements into another crystal's structure, and relaxing or resizing it with learned potentials"}, "values": {"gap_slope_with_pressure_meV_per_GPa": -19.5, "gap_slope_with_log_volume_eV": 0.55, "least_direct_gap_slope_with_log_volume_eV": 1.39, "hydrostatic_bulk_modulus_GPa": 28.2}, "ground_state": {"method": "r²SCAN+rVV10", "program": "dft", "energy_above_hull_meV_per_atom": 0, "band_gap_eV": 1.85, "band_gap_with_spin_orbit_eV": 1.66, "magnetic_order": "none"}, "notes_on_the_results": {"notes": ["With 2% less and more volume (steps of 0.02 in ln V), and the shape and atoms relaxed, the pressure changes by +0.60 and −0.53 GPa, which is a bulk modulus of 28.2 GPa. Each 1% of volume changes a by 0.40% and c by 0.19%.", "The r²SCAN+rVV10 gap changes by −10 meV when squeezed and by +12 meV when stretched, so dE/d ln V is 0.55 eV and dE/dP is −19.5 meV per GPa.", "The least direct gap changes by −26 meV when squeezed and by +30 meV when stretched, so its dE/d ln V is 1.39 eV and its dE/dP is −49.3 meV per GPa.", "A slope of under 1 eV in the volume is within the method's error, so even its sign is unsure."]}, "run_times": {"this_property": ["r²SCAN+rVV10 relaxation in a fixed cell, 5 runs (14 atoms, 96 k-points): from 11 s (1 step) to 16 s (3 steps) on 16 vCPUs (AMD EPYC), summing to 68 s.", "r²SCAN+rVV10 single point with band energies, 3 runs (14 atoms, 24 k-points): from 8 s (bands at 22 k-points) to 13 s (bands at 32 k-points) on 16 vCPUs (AMD EPYC), summing to 33 s.", "Together these used 27 vCPU-minutes."]}}